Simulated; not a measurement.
{"title": "On amorphous SiO₂ with 4.1 F per nm², one Si atom takes 1 acac in exchange for the surface's halide", "sort": "ligand exchange", "process": "A model of a step in thermal atomic layer etching. Materials and reagents are varied systematically, so this pair needn't be a known or workable etch.", "surface": "amorphous SiO₂ with 4.1 F per nm². The reacting atom is one of the top Si atoms, chosen for its bonds to F. It starts with 3 O and 1 F as neighbours, of which 1 F is terminal.", "notation": "Each energy is that of its equation's right side less the left, so it's negative where energy is released. What isn't in square brackets is a gas. acac is acetylacetonate.", "series": [{"series": "On fluorides and fluorinated surfaces, a metal atom takes 1 acac in exchange for the surface's halide", "what_changes": "the surface", "here": "amorphous SiO₂ with 4.1 F per nm²"}, {"series": "On amorphous SiO₂ with 4.1 F per nm², one Si atom takes 1 of an anionic ligand in exchange for the surface's halide", "what_changes": "the ligand", "here": "acac"}], "method": {"slab": "The slab was cut from a glass that the learned potential PET-MAD-S 1.6 quenched from the melt, and that r²SCAN+rVV10 relaxed to zero stress. Its lower part is held, and the cut bonds there are capped with H or OH. That potential chose which silanols to condense, and annealed the top, and r²SCAN+rVV10 then chose among several forms. F took the place of every silanol's OH, and one Si bears two. A search with that potential then led to a lower form of its top, which DFT confirmed and relaxed. For this record DFT relaxed all but the 43 held atoms of the slab's 95 (Si₂₉H₆O₅₄F₆), in a periodic cell of 12.05 by 12.04 Å at 91° (1.45 nm²) that is 30 Å high.", "dft": "Plane-wave PAW DFT in our DFT code, with a cutoff of 570 eV (around which the plane waves fade out), the Γ point alone, Gaussian smearing of 0.02 eV and a dipole correction. Each gas is one molecule in a box, at the same cutoff. Structures were converged on r²SCAN+rVV10's own forces, to 0.03 eV/Å unless a doubt says otherwise, by our optimiser, in which a learned potential only chooses the next point. Each energy is then a single point with a search for lower electronic states, magnetic ones included. The values in HSE06-D3(BJ), rev-vdW-DF2, RPBE and ωB97M-V are such single points on r²SCAN+rVV10's structures, and not those methods' own minima or saddles. RPBE has no dispersion term, so can put a state that dispersion binds, as it does a large adsorbed molecule, far too high.", "search": "Each changed surface was searched with the potential PET-MAD-S 1.6, learned from r²SCAN without spin, with D3(BJ) added, in 144 relaxations from random starts, short hot dynamics, ligands placed anew and hops of anions. Only forms in which every ligand is whole and bonded to the reacting atom, and no other metal atom has moved by over 1.6 Å, were counted. Molecules' shapes and spins were searched with the learned potential OrbMol-v2. DFT relaxed the lowest one or few of each, and its own lowest is given. A lower form may exist."}, "known_errors": ["This sort missed our check against the temperatures at which chlorosilanes and TiCl₄ begin to etch fluoride powders, which tests only an order. Over 17 cases, the energy of an atom's whole removal from one flat face in r²SCAN+rVV10 put 28 of 38 like pairs (74%) in the measured order, where the mark was 75% and chance gives 50%. Those cases rest on seven slabs, and no other ligand or sort of surface was tested.", "A search with twice the effort and another seed led DFT to a form of one of the changed surfaces over 0.1 eV lower in 11 of 46 repeated cases (by up to 1.33 eV). Those repeats were made without any deeper search. On halides, slabs with 1.5 to 2.1 times the atoms changed 12 cases' energies by 0.076 eV on average (2.1% of their mean size), and by at most 0.22. VASP, on the same structures and where it found the same total moments, changed 26 cases' energies by 0.035 eV on average (1.3% of their mean size), and by at most 0.18. A finer k-mesh changed 24 cases' energies by 0.007 eV on average (0.2% of their mean size), and by at most 0.08.", "With two or more ligands on the atom, one search alone can miss a far lower form. ", "Molecules and crystals passed our check of the changes between like cases, against measured or tabulated enthalpies, which include the vibrations that these energies lack. r²SCAN+rVV10's mean errors, with their shares of the enthalpies' mean size, were 0.17 eV (5%) for 19 sublimations of halides, 0.10 eV (9%) for 13 gaseous dimers and adducts, 0.31 eV (33%) for 9 gas reactions that each exchange two to four F for Cl (half of it from InF₃ alone) and 0.33 eV (35%) for 4 reactions that form gaseous acetylacetonates. In the first two groups its values mostly lie above the enthalpies. On r²SCAN+rVV10's structures the four shares were 4, 8, 50 and 52% in HSE06-D3(BJ); 11, 10, 39 and 46% in rev-vdW-DF2; 43, 42, 41 and 53% in RPBE; 4, 5, 35 and 24% in ωB97M-V.", "Energies are electronic ones, extrapolated to no smearing, with no zero-point, thermal or entropy terms and no spin–orbit coupling. They hold for this slab and coverage, and the slab's size wasn't varied for this case.", "These are differences between minima. No barrier was calculated, nor any decomposition of the ligands, and each gas is the one written molecule, though some would condense or form larger ones."], "values": [{"quantity": "energy to take up the last ligand from its acid", "definition": "[the starting surface] + Hacac → [the surface with 1 acac on its Si atom and 1 F fewer] + HF", "eV": {"r²SCAN+rVV10": 0.47, "HSE06-D3(BJ)": 0.42, "rev-vdW-DF2": 0.55, "RPBE": 1.43, "ωB97M-V": 0.33}, "agreement": "The 4 methods with dispersion agree on the sign, and span 0.22 eV, or 47% of r²SCAN+rVV10's value. RPBE, without dispersion, has the same sign as r²SCAN+rVV10."}], "notes": ["In the search for the surface with 1 acac on its Si atom and 1 F fewer, the learned potential met a form 0.27 eV below its own lowest, in which a ligand was no longer bonded to the reacting atom, and which DFT didn't calculate. That form was passed over, so the state may be metastable."], "states": {"about": "All of these are r²SCAN+rVV10's, unless a key names another method. An atom's number is its place in the cell, and a bonded neighbour is any atom within about 1.3 times the sum of the covalent radii. A slab's gap and edges are those of the whole thin slab at its k-points, surface states and underside included, so they aren't the material's own. The dipole is the whole cell's, and is positive where its positive end is on top. Numbers differ from state to state. Positions are those of the reacting atom, its ligands and their bonded neighbours, or of the atoms around a vacancy, with the vacuum along +z.", "each": [{"state": "the starting surface", "formula": "Si₂₉H₆O₅₄F₆", "bonded_neighbours_Å": {"Si75": "F90 1.56, O89 1.61, O80 1.61, O73 1.61"}, "bonds_that_tie_it_to_the_surface_Å": {"Si75": [1.61, 1.61, 1.61]}, "bader_charges_e": {"Si75": 3.37}, "gap_eV": {"r²SCAN+rVV10": 6.57, "HSE06-D3(BJ)": 7.71}, "band_edges_from_the_vacuum_eV": {"r²SCAN+rVV10": {"highest_filled": -9.01, "lowest_empty": -2.44}, "HSE06-D3(BJ)": {"highest_filled": -9.99, "lowest_empty": -2.28}}, "dipole_e_Å": -1.03, "positions_Å": "O73 2.73 8.65 15.10; Si75 1.74 7.45 15.52; O80 0.31 8.04 15.96; O89 1.54 6.39 14.32; F90 2.35 6.68 16.74"}, {"state": "the surface with 1 acac on its Si atom and 1 F fewer", "formula": "Si₂₉C₅H₁₃O₅₆F₅", "other_starts_relaxed_by_dft_lie_higher_by_eV": [0.0, 0.2, 0.21], "bonded_neighbours_Å": {"Si75": "O89 1.64, O73 1.65, O80 1.68, O101 1.70, O95 1.91"}, "bonds_that_tie_it_to_the_surface_Å": {"Si75": [1.64, 1.65, 1.68]}, "ligands'_bonds_to_metal_atoms_Å": ["acac: O95–Si75 1.91, O101–Si75 1.70"], "rise_from_its_starting_place_Å": -0.06, "bader_charges_e": {"Si75": 3.36, "O95": -1.33, "O101": -1.39, "sum over the ligands": -0.81}, "gap_eV": {"r²SCAN+rVV10": 3.86, "HSE06-D3(BJ)": 4.75}, "band_edges_from_the_vacuum_eV": {"r²SCAN+rVV10": {"highest_filled": -6.91, "lowest_empty": -3.05}, "HSE06-D3(BJ)": {"highest_filled": -7.46, "lowest_empty": -2.71}}, "dipole_e_Å": -0.27, "positions_Å": "O73 2.70 8.73 15.17; Si75 1.90 7.32 15.46; O80 0.46 8.03 15.97; O89 1.19 6.43 14.28; O95 3.51 6.47 14.87; C96 4.34 5.75 15.49; C97 5.58 5.39 14.77; C98 4.10 5.34 16.82; C99 2.99 5.78 17.50; C100 2.70 5.39 18.90; O101 2.10 6.58 16.98; H102 6.12 6.32 14.53; H103 5.33 4.92 13.82; H104 6.23 4.74 15.35; H105 4.81 4.69 17.31; H106 2.62 6.29 19.51; H107 3.46 4.73 19.30; H108 1.73 4.90 18.94"}, {"state": "Hacac", "formula": "C₅H₈O₂", "bonded_neighbours_Å": {"H1": "O8 1.03"}, "bader_charges_e": {"H1": 0.65, "O8": -1.2}}, {"state": "HF", "formula": "HF", "bonded_neighbours_Å": {"H1": "F2 0.92"}, "bader_charges_e": {"H1": 0.72, "F2": -0.72}}]}, "notes_on_the_results": {"doubts": ["This is one patch of 1.5 nm² of one glass, whose sites differ from each other and from other patches'. It has strained small rings, and hollows about 5 Å deep. Its highest filled level lies at its back."]}, "run_times": ["r²SCAN+rVV10 relaxation in our DFT code, with the learned potential PET-MAD choosing the steps, 5 runs (95 to 108 atoms): 63 to 148 s each on 16 vCPUs (AMD EPYC).", "r²SCAN+rVV10 single point in our DFT code, with a search for lower electronic states, 5 runs (95 to 108 atoms): 56 to 103 s each on 16 vCPUs (AMD EPYC, Intel Xeon).", "search for low forms with the learned potential PET-MAD and D3(BJ) (95 atoms): 1,402 s on 32 vCPUs (Intel Xeon).", "rev-vdW-DF2 single point in our DFT code, with a search for lower electronic states, 2 runs (95 to 108 atoms): 52 to 65 s each on 16 vCPUs (AMD EPYC, Intel Xeon).", "RPBE single point in our DFT code, with a search for lower electronic states, 2 runs (95 to 108 atoms): 36 s each on 16 vCPUs (AMD EPYC).", "HSE06-D3(BJ) single point in our DFT code, with a search for lower electronic states (95 atoms): 13 s on one H200.", "ωB97M-V single point in our DFT code, with a search for lower electronic states, 2 runs (95 to 108 atoms): 22 to 33 s each on one H200.", "search for low forms with the learned potential PET-MAD and D3(BJ) (108 atoms): 1,096 s on 16 vCPUs (Intel Xeon).", "HSE06-D3(BJ) single point in our DFT code, with a search for lower electronic states (108 atoms): 16 s on one H100.", "search for a molecule's low forms with the learned potential OrbMol-v2, 2 runs (2 to 15 atoms): 16 to 105 s each on 8 vCPUs (AMD EPYC).", "r²SCAN+rVV10 relaxation of a molecule in our DFT code, with the learned potential OrbMol-v2 choosing the steps, 2 runs (2 to 15 atoms): 12 to 28 s each on 16 vCPUs (AMD EPYC).", "r²SCAN+rVV10 single point of a molecule in our DFT code, with a search for lower electronic states, 2 runs (2 to 15 atoms): 32 to 48 s each on 8 vCPUs (AMD EPYC).", "rev-vdW-DF2 single point of a molecule in our DFT code, with a search for lower electronic states, 2 runs (2 to 15 atoms): 18 to 30 s each on 8 vCPUs (AMD EPYC).", "RPBE single point of a molecule in our DFT code, with a search for lower electronic states, 2 runs (2 to 15 atoms): 9 to 18 s each on 8 vCPUs (AMD EPYC).", "HSE06-D3(BJ) single point of a molecule in our DFT code, with a search for lower electronic states (15 atoms): 13 s on one H200.", "ωB97M-V single point of a molecule in our DFT code, with a search for lower electronic states (15 atoms): 21 s on one H200.", "HSE06-D3(BJ) single point of a molecule in our DFT code, with a search for lower electronic states (2 atoms): 19 s on 8 vCPUs (AMD EPYC).", "ωB97M-V single point of a molecule in our DFT code, with a search for lower electronic states (2 atoms): 66 s on 8 vCPUs (AMD EPYC)."]}